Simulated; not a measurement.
{"formula": "Sc2MgCoC", "space_group": "P4/mmm", "property": "optical response and colour of a metal", "method": {"name": "r²SCAN", "program": "dft", "known_error": "In our tests on 21 metals, its reflectance near 633 nm missed the measured one by 4 percentage points in the median, but by 19 to 28 in copper, TiN and AuAl₂, and in an earlier test by 38 in VN."}, "notes": ["The spectrum is that of independent particles, without local fields or spin–orbit coupling. The free electrons' damping isn't calculated, but taken as 0.1 eV. The transitions between bands are smeared by 0.1 eV, and their lifetimes, which would smooth peaks and dips, are left out.", "A reflectance is a flat surface's at normal incidence, and the colour is that of its mirror reflection in daylight. They and ε are means over polarisations. The film is free-standing and has that mean ε, and the sunlight is AM1.5G. The sphere is far smaller than the wavelength, and a value for a range is a mean over photon energy. The dip is the lowest clear local minimum from 390 to 750 nm, and its place is only rough.", "These are the figures of the magnetic order that is given, and can change much with that order. The plasma energy and colour can be far off if the moments are false.", "The lowest plasmon is taken as the first energy at which ε₁ rises through zero with an ε₂ under 2, or under 5 if that zero is sharp. The strongest peak of energy loss can lie far higher. Over 8 eV ε₁ often grazes zero, so the plasmon can be many eV wide, and another zero could have counted. Its energy hasn't been tested against measurement.", "The remaining notes are on the crystal's structure and ground state.", "r²SCAN puts the magnetic metals Cr, Fe and Co too low in energy beside many of their compounds, so one that has been made can seem unstable, most of all where that element is among its competing phases.", "r²SCAN can give a metal moments that are too large, or that the real one lacks, and can choose the wrong order."], "values": {"unscreened_plasma_energy_of_free_electrons_eV": 2.54, "least_unscreened_plasma_energy_over_polarisations_eV": 1.77, "polarisation_of_plasmon_and_onset": "across c", "lowest_plasmon_eV": 14.16, "interband_onset_eV": null, "reflectance_percent": {"450 nm": 51, "550 nm": 46, "633 nm": 47, "650 nm": 47}, "permittivity_at_633_nm": {"ε1": 2.4, "ε2": 16}, "dip_in_reflectance": {"wavelength_nm": 550, "reflectance_percent": 46}, "interband_ε2": {"0.5 eV": 39, "0.75 eV": 50, "1 eV": 28, "1.25 eV": 21, "1.5 eV": 17, "2 eV": 17, "3 eV": 10, "5 eV": 6.4}, "colour_CIELAB": {"L*": 74, "a*": 2, "b*": -4, "C*": 4}, "sunlight_absorbed_by_an_opaque_piece_percent": 49, "daylight_through_a_10_nm_film_percent": 29, "width_of_hyperbolic_range_eV": 0.0, "absorption_of_a_small_sphere_in_water_um2_per_um3": {"400 to 700 nm": 16, "700 to 1350 nm": 6.8}, "mean_interband_ε2_from_800_to_2500_nm": 31}, "structure": {"cell": {"a": 4.658, "c": 3.67}, "sites": [["Sc", "2e", 0, 0.5, 0.5], ["Mg", "1a", 0, 0, 0], ["Co", "1c", 0.5, 0.5, 0], ["C", "1d", 0.5, 0.5, 0.5]], "relaxed_in": "r²SCAN", "starting_structure": "a calculated one from the Alexandria database"}, "ground_state": {"method": "r²SCAN", "program": "dft", "energy_above_hull_meV_per_atom": 127, "magnetic_order": "antiferromagnetic"}, "notes_on_the_results": {"notes": ["The free electrons' plasma energy is 2.54 eV (2.8 across c and 1.8 along c). The plasmon is given for light polarised across c, where the crystal conducts best. That polarisation's ε₁ first rises through zero at 0.53 eV, but with an ε₂ of 26 that is too damped to count as a plasmon. The lowest zero that is sharp, or has little loss, is the plasmon at 14.16 eV.", "Up to 8 eV, the mean ε₂ of the transitions between bands has a local peak of 49 at 0.7 eV. For light polarised across c, the ε₂ of the transitions between bands is already over 1 at 0.3 eV, the lowest energy that is looked at, so no onset is given. A clear window, in which it stays under 1 just above the plasmon, is looked for only where the plasmon lies under 5 eV.", "At 633 nm, by axis, ε is 3.4 + 13i across c and 0.47 + 24i along c. Depending on the polarisation, it reflects 42% across c and 56% along c, a contrast of 14 points.", "The absorption of a small sphere of it in water has no strong, clear peak between 0.5 and 5 eV, but rises to 65 μm² per μm³ by 5 eV. The sphere's plasmon needs ε₁ near −3.5 and a small ε₂.", "From 1.99 eV to 3.69 eV, ε₁ is negative for one polarisation and positive for another, and that is the widest of several such stretches. But to count as hyperbolic it has to be larger in size than ε₂ in both, and no such range is 0.05 eV wide. Within that stretch it comes nearest at 2.46 eV, where ε is 5.1 + 13i across c and −8.3 + 21i along c."]}, "run_times": {"this_property": ["r²SCAN single point with independent-particle optics (10 atoms, 576 k-points, 134 bands, k·p interpolation between the k-points, spin-polarised): 2.6 min on 16 vCPUs (Intel Xeon)."]}}